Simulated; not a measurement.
{"formula": "CsFeCl4", "space_group": "Pnma", "property": "effective masses", "method": {"name": "r²SCAN+U+rVV10 without spin–orbit coupling or phonons, as the bare bands' conductivity masses, averaged over each edge's carriers at 300 K", "program": "The DFT code and BoltzTraP2 26.3.1"}, "notes": ["A carrier's mass is the harmonic mean over directions.", "The distance to the next band is the least at one k-point, among the states within 0.1 eV of the edge.", "The moments are held in their order, which a real crystal may have lost at 300 K. Another order, even of nearly the same energy, can halve or double a heavy mass.", "Values are capped at 50 mₑ. A heavier mass is only rough, and the interpolation's noise can make it far too light.", "These masses can depend strongly on the U, and with the same U two codes differed by a quarter in one of our tests. Real carriers in such a crystal may hop as small polarons, which are left out.", "The remaining notes are on the crystal's structure and ground state.", "In our tests on five chlorides and bromides, the gap in r²SCAN with a U was up to 1.5 eV too narrow.", "r²SCAN+U+rVV10 can choose the wrong magnetic order, or give one to a crystal that really has none."], "caution": "Some of these results are doubtful; see the notes after them.", "structure": {"cell": {"a": 11.643, "b": 7.02, "c": 9.254}, "sites": [["Cs", "4c", 0.1796, 0.25, 0.173], ["Fe", "4c", 0.0726, 0.25, 0.6926], ["Cl", "4c", 0.2281, 0.25, 0.5567], ["Cl", "4c", 0.4111, 0.25, 0.9311], ["Cl", "8d", 0.0824, -0.0013, 0.8353]], "relaxed_in": "r²SCAN+U+rVV10 (U = 2.5 eV on Fe)", "starting_structure": "a measured one from the Crystallography Open Database"}, "values": {"electron_mass_mₑ": "over 50", "electron_masses_by_direction_mₑ": {"along b": 37, "along a": "over 50", "along c": "over 50"}, "electron_density_of_states_mass_mₑ": 23, "effective_density_of_conduction_states_at_300_K_per_cm3": 2.7e+21, "conduction_bottom_at": "Γ", "distance_to_the_next_conduction_band_of_its_spin_eV": 0.0, "hole_mass_mₑ": 2.1, "hole_masses_by_direction_mₑ": {"along b": 0.76, "along a": 12, "along c": "over 50"}, "hole_density_of_states_mass_mₑ": 4.7, "effective_density_of_valence_states_at_300_K_per_cm3": 2.5e+20, "valence_top_at": "Γ", "distance_to_the_next_valence_band_of_its_spin_eV": 0.0}, "ground_state": {"method": "r²SCAN+U+rVV10", "program": "dft", "energy_above_hull_meV_per_atom": 9, "magnetic_order": "antiferromagnetic"}, "notes_on_the_results": {"notes": ["Electrons, whose edge lies at Γ: 36.9 mₑ along b, 130 along a and 160 along c, with a harmonic mean of 73. Their density-of-states mass, with all bands and valleys, is 22.9 mₑ. At the edge's own wavevector, the next band of its spin lies 0.02 eV higher. Among the states within 0.1 eV of the edge, that vertical distance falls to zero.", "Holes, whose edge lies at Γ: 0.76 mₑ along b, 11.5 along a and 150 along c, with a harmonic mean of 2.14. Their density-of-states mass, with all bands and valleys, is 4.68 mₑ. At the edge's own wavevector, the next band of its spin lies 0.09 eV lower. Among the states within 0.1 eV of the edge, that vertical distance falls to zero."], "on_the_method": {"known_error": "We have no test on magnets or on bands as narrow as its electrons', whose masses depend strongly on the functional and the U, and whose real carriers often hop as small polarons."}}, "run_times": {"this_property": ["r²SCAN+U+rVV10 single point with band energies, 5 runs (24 atoms, 48 k-points, spin-polarised): from 51 s (bands at 20 k-points) to 5.1 min (bands at 320 k-points) on 16 vCPUs (AMD EPYC), summing to 16 min.", "BoltzTraP2, band interpolation and Boltzmann transport (24 atoms, 42 bands, 244 irreducible k-points): 7 s on 4 vCPUs (Intel Xeon).", "Together these used 4.3 vCPU-hours."]}}